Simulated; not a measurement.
{"formula": "Cd4Be3Si3O12Se", "space_group": "P-43n", "property": "electronic permittivity and Born charges", "method": {"name": "HSE06 perturbation theory, with the ions held, on the structure from r²SCAN", "program": "dft", "known_error": "In our tests of HSE06 on 19 crystals without moments, the electronic permittivity was typically 2% from the measured one, and at worst 35% too low."}, "notes": ["The indices and the reflectance, at normal incidence, hold well below the gap and above the vibrations, and the polarisability is by Clausius and Mossotti's relation.", "Tensors have x along a and y in the plane of a and b, and a Born tensor is that of the atom at its site's listed position, with a row for each direction of the field.", "The structure's stability wasn't tested in HSE06.", "The remaining notes are on the crystal's structure and ground state.", "The gap in r²SCAN is typically 20 to 30% too narrow, by our tests."], "caution": "Some of these results are doubtful; see the notes after them.", "structure": {"cell": {"a": 8.516}, "sites": [["Cd", "8e", 0.1767, 0.1767, 0.1767], ["Be", "6c", 0.25, 0.5, 0], ["Si", "6d", 0.25, 0, 0.5], ["O", "24i", 0.0679, 0.3552, 0.645], ["Se", "2a", 0, 0, 0]], "relaxed_in": "r²SCAN", "starting_structure": "a calculated one from the Materials Project"}, "values": {"electronic_permittivity": 3.13, "refractive_index": 1.77, "principal_refractive_indices": [1.769, 1.769, 1.769], "birefringence": 0.0, "reflectance_below_the_gap": 0.077, "electronic_polarisability_Å3_per_formula_unit": 30.6, "electronic_permittivity_tensor": [[3.13, 0, 0], [0, 3.13, 0], [0, 0, 3.13]], "born_charges_e": [{"site": "Cd", "mean": 2.25, "tensor": [[2.25, 0.08, 0.16], [0.16, 2.25, 0.08], [0.08, 0.16, 2.25]]}, {"site": "Be", "mean": 1.98, "tensor": [[2.0, 0, 0], [0, 1.97, -0.12], [0, 0.12, 1.97]]}, {"site": "Si", "mean": 3.13, "tensor": [[2.96, 0, 0], [0, 3.21, 0.45], [0, -0.45, 3.21]]}, {"site": "O", "mean": -1.92, "tensor": [[-2.06, 0.24, 0.08], [0.02, -1.91, -0.58], [0.12, -0.56, -1.78]]}, {"site": "Se", "mean": -1.32}]}, "ground_state": {"method": "r²SCAN", "program": "dft", "energy_above_hull_meV_per_atom": 0, "magnetic_order": "none"}, "notes_on_the_results": {"notes": ["Those differ slightly, which adds to the error of any difference between the runs, and can by itself fail a check.", "The field's k-mesh was a little too coarse. So HSE06's response is corrected by two thirds of the change that r²SCAN shows from that mesh to a converged one, since HSE06's electronic permittivity changed by about that share in our tests. Uncorrected, the mean electronic permittivity is 3.10."]}, "run_times": {"this_property": ["HSE06 single point (46 atoms, 4 k-points): 10 s on 16 vCPUs (AMD EPYC).", "HSE06 DFPT permittivity and Born charges with their ground state (46 atoms, 4 k-points): 4.1 min on 16 vCPUs (AMD EPYC).", "r²SCAN DFPT permittivity and Born charges with their ground state (46 atoms, 4 k-points): 53 s on 16 vCPUs (Intel Xeon).", "r²SCAN DFPT permittivity and Born charges with their ground state (46 atoms, 3×3×3 k-mesh, further k-points of its own for the field's response): 32 s on 16 vCPUs (AMD EPYC).", "Together these used 91 vCPU-minutes."]}}